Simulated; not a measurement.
{"formula": "Ti5Zn", "space_group": "Cmmm", "property": "orbital make-up of the electronic states", "method": {"name": "r²SCAN, with Löwdin's projections of the states", "program": "our DFT code", "known_error": "In our tests on 61 crystals, our DFT code and VASP agreed within 0.05 eV on a centre and 1 point on a share nine times in ten, but another choice of orbitals often changes a share by 10 to 60% of itself, and typically moves a centre by 0.1 eV, or by 0.3 for an early metal's d and 0.7 for a metal's p."}, "notes": ["Our DFT code projects the states on free atoms' orbitals, made orthogonal by Löwdin's method, and our own script averages over energy, so counts and shares are approximate.", "A shell's centre is the mean energy of the middle 80% of its filled states, over all its element's atoms, and its marks are the means around their 10% and 90% points. Its count includes its share of the bonds, so a formally empty shell has one too.", "In our tests against measurement (in arXiv:1505.05245 and arXiv:2007.11150), r²SCAN put the d states of Zn and Cd 1.6 to 3.2 eV too high.", "Energies are from the Fermi level, and states are counted down to −17 eV. A shell may have gaps between its marks, so its centre is a mean and needn't be a level. Weight in a distant band can pull a mark far out, and the centre too.", "Densities of states are of both spins, and are converged to about 5%, except beside narrow peaks and in dips. Those at the Fermi level are averaged over about 0.1 eV, so beside a steep edge they take in its tail.", "The rest of the states lies in shells that aren't named, such as most elements' outer s, or in no orbital, as between the atoms. Most metals' empty p shells aren't projected on, so their neighbours' counts and shares take in part of that weight.", "The remaining notes are on the crystal's structure and ground state.", "r²SCAN can give a metal moments that are too large, or that the real one lacks, and can choose the wrong order."], "structure": {"cell": {"a": 4.077, "b": 11.905, "c": 4.14}, "sites": [["Ti", "2a", 0, 0, 0], ["Ti", "4i", 0, 0.3302, 0], ["Ti", "4j", 0, 0.1673, 0.5], ["Zn", "2c", 0.5, 0, 0.5]], "relaxed_in": "r²SCAN", "starting_structure": "a calculated one from the Alexandria database"}, "values": {"filled_shells": {"Ti 3d": {"electrons_per_atom": 3.0, "centre_eV": -1.27, "lower_mark_eV": -2.8, "upper_mark_eV": -0.4}, "Zn 3d": {"electrons_per_atom": 9.9, "centre_eV": -7.02, "lower_mark_eV": -7.1, "upper_mark_eV": -6.9}}, "states_at_the_fermi_level_per_eV_per_atom": 0.62, "mean_states_per_eV_per_atom_in_ranges_from_the_fermi_level": {"−1.5 to 0 eV": 1.27, "−0.3 to 0 eV": 0.64, "0 to 0.3 eV": 0.85, "0 to 1.5 eV": 1.35}, "shares_at_the_fermi_level_percent": {"Ti 3d": 85, "the rest": 14}, "states_at_the_fermi_level_per_eV_per_atom_of_its_element": {"Ti 3d": 0.63, "Zn 3d": 0.013}}, "ground_state": {"method": "r²SCAN", "program": "our DFT code", "energy_above_hull_meV_per_atom": 23, "magnetic_order": "antiferromagnetic"}, "notes_on_the_results": {"notes": ["Within 1.5 eV of the Fermi level the density of states, per eV and atom and averaged over about 0.1 eV, is highest (1.79) at +1.40 eV. Within 1.5 eV of the Fermi level it is lowest (0.62) at the Fermi level."]}, "run_times": {"this_property": ["Our DFT code, r²SCAN single point with density of states (12 atoms, 10×10×10 k-mesh, 18×18×18 k-mesh for the density of states, spin-polarised): 5.0 min on 16 vCPUs (Intel Xeon)."]}}